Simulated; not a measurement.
{"formula": "Ba5Si2As", "space_group": "I4/mcm", "property": "plasma frequency and Fermi velocity", "method": {"name": "r²SCAN", "program": "The DFT code and BoltzTraP2 26.3.1", "known_error": "In our tests on 28 metals, its plasma frequencies missed the measured ones by 13% in the median and were mostly too high, most of all in the magnets Fe and FeSn, at 1.7 and 2.6 times the measured."}, "notes": ["BoltzTraP2 interpolated the bands from 864 irreducible k-points. The sums over the Fermi surface are at 300 K, without spin–orbit coupling. The plasma frequency is Drude's, unscreened. All electrons are taken to have one mean free path λ, which isn't calculated. Correlations that make electrons heavier are left out.", "These are the figures of the magnetic order that is given, and can change much with that order.", "The remaining notes are on the crystal's structure and ground state.", "r²SCAN can give a metal moments that are too large, or that the real one lacks, and can choose the wrong order."], "caution": "Some of these results are doubtful; see the notes after them.", "values": {"plasma_frequency_eV": 0.22, "rms_fermi_velocity_1e5_m_per_s": 2.36, "resistivity_times_mean_free_path_1e-16_ohm_m2": null, "lowest_plasma_frequency_eV": 0.11, "highest_plasma_frequency_eV": 0.26, "resistivity_times_mean_free_path_along_best_axis_1e-16_ohm_m2": null, "resistivity_times_mean_free_path_along_worst_axis_1e-16_ohm_m2": null}, "structure": {"cell": {"a": 8.613, "c": 15.892}, "sites": [["Ba", "4c", 0, 0, 0], ["Ba", "16l", 0.178, 0.678, 0.1441], ["Si", "8h", 0.3976, 0.8976, 0], ["As", "4a", 0, 0, 0.25]], "relaxed_in": "r²SCAN", "starting_structure": "a calculated one from the Alexandria database"}, "ground_state": {"method": "r²SCAN", "program": "dft", "energy_above_hull_meV_per_atom": 22, "magnetic_order": "antiferromagnetic", "kind_of_order_is_decided_in_this_method": false}, "notes_on_the_results": {"notes": ["The plasma frequency is 0.26 eV in the ab plane and 0.11 along c, with a root mean square of 0.22. On their own k-mesh, these sums have 0.012 states per eV and atom at the Fermi level.", "The resistivity times λ is 1900 × 10⁻¹⁶ Ω m² in the ab plane and 8600 along c, with a harmonic mean of 2600. A product of over 999 isn't given as a value, since it is only rough, and the k-mesh's noise can make it far too low.", "A plasma frequency under 0.2 eV may be mostly the k-mesh's noise.", "In this method it has few carriers, whose number rests on a slight overlap of the bands, so these figures are only rough.", "The remaining notes are on the crystal's structure and ground state.", "Each spin is spread over several atoms or lies between them. The spin density's absolute value adds up to 0.98 μB per formula unit, and the moments within atomic spheres, without their signs, to 0.22. The state that counts as parallel spins has a net moment of 1.00 μB per formula unit.", "In a separate calculation of a defect, with parallel spins, a supercell with the crystal's own composition relaxed to 5 meV per atom below this state, so the crystal has a lower form."]}, "run_times": {"this_property": ["r²SCAN single point with band energies (32 atoms, 36 k-points, bands at 15 k-points, spin-polarised): 4.5 min on 4 vCPUs (Intel Xeon).", "r²SCAN single point with band energies, 11 runs (32 atoms, 36 k-points, spin-polarised): from 3.3 min to 27 min (both of those: bands at 320 k-points) on 16 vCPUs (Intel Xeon), summing to 88 min.", "BoltzTraP2, band interpolation and Boltzmann transport, 6 runs (32 atoms, 26 bands): from 4 s (147 irreducible k-points) to 15 s (864 irreducible k-points) on 4 vCPUs (AMD EPYC), summing to 42 s.", "Together these used 24 vCPU-hours."]}}